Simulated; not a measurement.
{"formula": "Tl2MgPu3O12", "space_group": "C2/m", "property": "relaxed structure and formation energy", "method": {"name": "r²SCAN", "program": "dft", "known_error": "On compounds of Pa to Cm in our tests, with or without rVV10, it missed over 50 measured formation enthalpies by 0.07 to 0.08 eV per atom and 147 volumes by 2.2% on average."}, "notes": ["A learned potential took the relaxation's first steps, and DFT finished it. No distortion of lower symmetry was looked for, except any that an order of spins or orbitals brings, so the crystal may be unstable against one.", "The values with spin–orbit coupling rest on a further run, with no atom moved and the spins started along c. All the others leave it out. With Pa to Cm we haven't tested the coupling's effect on the formation energy against measurement, and it can differ much between functionals and between programs.", "The hull is built from a list of measured and predicted phases of these elements, in the same method. Most of those were relaxed by a learned potential and then loosely by DFT, which in a few left the potential's cell as it was.", "In our tests the cohesive energies of Th to Cm missed by up to 1 eV per atom.", "Without spin–orbit coupling, which lowers free atoms of Tl, Pb, Bi and Po, the cohesive energy is too high.", "The density takes Pu's mass number as 244.", "A label such as Pu1 counts that element's sites, in the structure's order.", "Our list of phases has no other structure of this formula, so none was compared.", "A partly filled 5f shell has several states in r²SCAN, and a calculation can end in one that is up to 0.1 eV per atom above the lowest, with another gap and another ranking of the magnetic orders. An order of the 5f electrons can distort a crystal far more here than it really does: in our tests it strained a cubic one by 3.5%.", "The moments on plutonium are the spins alone, without the orbital moment, which opposes the spin and is usually as large or larger. The real moments on plutonium, and their order, may be quite different, or they may vanish.", "Plutonium has no stable isotope, so this crystal is radioactive.", "Its gap is called direct or indirect in the zone of the magnetic cell, which is twice as large as the crystal's primitive cell and folds its bands. r²SCAN puts the filled 5f levels of plutonium too high and the empty ones too low, so the real gap may be much wider than r²SCAN's, as it was by 1.5 to 2 eV in our tests of three dioxides.", "Its band edges weren't searched for again with spin–orbit coupling, so its gap with that may be too wide. Its two gaps alone don't show whether spin–orbit coupling has inverted the bands.", "With spin–orbit coupling a gap in r²SCAN is usually too narrow, unless the bands are inverted, so it needn't be nearer the real one than the gap without.", "r²SCAN can choose the wrong magnetic order, or give one to a crystal that really has none."], "caution": "Some of these results are doubtful; see the notes after them.", "values": {"formation_energy_eV_per_atom": -2.238, "energy_above_hull_meV_per_atom": 103, "cohesive_energy_eV_per_atom": 5.0, "band_gap_eV": 0.94, "gap_is_direct": false, "least_direct_gap_eV": 1.05, "density_g_per_cm3": 7.3, "volume_Å3_per_atom": 17.15, "magnetic_order": "antiferromagnetic", "kind_of_order_is_decided_in_this_method": false, "net_moment_μB_per_formula_unit": 0.0, "formation_energy_with_spin_orbit_eV_per_atom": -2.308, "band_gap_with_spin_orbit_eV": 0.69, "dimensions_of_bonding": 3, "is_polar": false, "nearest_neighbours_Å": {"Pu–O": 1.83, "Mg–O": 2.06, "Tl–O": 2.82}, "neighbours": {"Tl": "6 O at 2.82 to 3.31 Å [5 more O at 3.77 to 3.88 Å]", "Mg": "6 O at 2.06 Å [MgO₆ octahedron]", "Pu1": "6 O (2 at 1.83 and 4 at 2.19 Å, the nearest two 180° apart) [PuO₆ octahedron, uneven bonds]", "Pu2": "6 O (2 at 1.84, 2 at 2.06 and 2 at 2.10 Å) [PuO₆ octahedron, uneven bonds, angles 86 to 94°]", "O1 and O3": "1 Pu at 1.83 to 1.84 Å, 1 Mg at 2.06 Å and 1 Tl at 3.01 to 3.31 Å", "O2 and O4": "2 Pu at 2.06 to 2.19 Å (135 to 139° apart) and 1 Tl at 2.82 to 3.04 Å"}, "shortest_distances_of_other_pairs_Å": {"Mg–Pu": 3.64, "Tl–Pu": 3.81, "Pu–Pu": 3.92, "Tl–Mg": 3.97}, "lowest_mixture_of_other_formulas": [{"formula": "PuO2", "space_group": "Fm-3m", "share_of_atoms": 0.5, "formation_energy_eV_per_atom": -3.581, "structure_is_from": "the Materials Project"}, {"formula": "Tl2O3", "space_group": "Ia-3", "share_of_atoms": 0.278, "formation_energy_eV_per_atom": -0.783, "structure_is_from": "the Materials Project"}, {"formula": "O2", "space_group": "C2/m", "share_of_atoms": 0.111, "formation_energy_eV_per_atom": -0.028, "structure_is_from": "the Materials Project"}, {"formula": "MgO", "space_group": "Fm-3m", "share_of_atoms": 0.111, "formation_energy_eV_per_atom": -2.973, "structure_is_from": "the Materials Project"}], "energy_above_that_mixture_meV_per_atom": 103}, "structure": {"cell": {"a": 12.515, "b": 7.867, "c": 7.281, "beta": 120.56}, "sites": [["Tl", "4i", 0.3404, 0, 0.5064], ["Mg", "2a", 0, 0, 0], ["Pu", "2c", 0, 0, 0.5], ["Pu", "4e", 0.25, 0.25, 0], ["O", "4i", 0.064, 0, 0.3229], ["O", "4i", 0.3175, 0, 0.0697], ["O", "8j", 0.1294, 0.1858, 0.0594], ["O", "8j", 0.133, 0.201, 0.6809]], "relaxed_in": "r²SCAN", "before_relaxation": {"source": "a calculated one from the Alexandria database", "space_group": "R-3m", "cell": {"a": 7.861, "c": 17.701}, "sites": [["Tl", "6c", 0, 0, 0.3879], ["Mg", "3a", 0, 0, 0], ["Pu", "9d", 0.5, 0, 0.5], ["O", "18h", 0.1269, 0.8731, 0.9344], ["O", "18h", 0.1309, 0.8691, 0.1918]]}}, "notes_on_the_results": {"notes": ["The crystal's relaxation began in space group R-3m with 18 atoms in the primitive cell, and didn't keep that symmetry.", "Through its 6 O, Tl shares faces with 1 Mg and 2 Pu, and corners with 3 Pu. Through its 6 O, Mg shares faces with 2 Tl, and corners with 6 Pu. Through its 6 O, Pu1 shares corners with 6 Tl, 2 Mg and 4 Pu (Pu–O–Pu 135°). Through its 6 O, Pu2 shares faces with 2 Tl, and corners with 2 Mg and 4 Pu (Pu–O–Pu 135 to 139°).", "The formation energy is relative to hcp Tl, hcp Mg, distorted δ-Pu (not its usual form, antiferromagnetic in r²SCAN, unlike the real metal) and O₂ molecules.", "The magnetic order is undecided, since the lowest states are too close to rank with confidence.", "The gap depends on the order: in r²SCAN and on the same k-points, another state, with a net moment of 4.0 μB per formula unit, has a gap that is 0.12 eV narrower.", "Against the structure on which the magnetic orders were first compared, the lowest one's relaxation strains the crystal by up to 1.3% and shifts atoms by up to 0.69 Å."]}, "run_times": {"relaxation_and_ground_state": ["The learned potential PET-OMat, first guess at the structure, which DFT may not use (18 atoms): 9 s on 4 vCPUs (AMD EPYC).", "r²SCAN single point, 4 runs (18 atoms): from 21 s (108 k-points, light settings) to 52 s (3×3×3 k-mesh, spin-polarised) on 4 vCPUs (Intel Xeon), summing to 2.5 min.", "r²SCAN single point, 17 runs (spin-polarised): from 12 s (18 atoms, 128 k-points, light settings) to 3.8 min (36 atoms, 64 k-points, light settings) on 16 vCPUs, summing to 26 min.", "r²SCAN relaxation, 5 runs (spin-polarised): from 57 s (18 atoms, 7×7×7 k-mesh, 2 steps) to 17 min (36 atoms, 36 k-points, 22 steps) on 16 vCPUs, summing to 27 min.", "r²SCAN single point with band energies, 3 runs (36 atoms, spin-polarised): from 1.7 min (24 k-points, bands at 14 k-points) to 7.2 min (75 k-points, bands at 98 k-points) on 16 vCPUs, summing to 11 min.", "r²SCAN+SOC single point with band energies (36 atoms, 24 k-points, bands at 14 k-points): 12 min on 16 vCPUs (Intel Xeon).", "Together these used 20 vCPU-hours."]}}